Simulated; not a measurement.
{"formula": "Sc2C", "space_group": "R-3m", "property": "Bader charges", "method": {"name": "r²SCAN, with Bader's analysis of the density", "program": "our DFT code", "known_error": "In our tests on over 100 crystals, our DFT code's and VASP's mean charges of an element differed by 0.01 e in the median, and by about 0.3 e at most, in perchlorates, where our DFT code's match a calculation with all the electrons."}, "notes": ["A Bader charge is not an oxidation state: in a salt it's usually smaller, and in an alloy it also counts how the atoms share the space.", "Our own script averages the atoms' charges, and gives any maximum of the density on a bond between two like atoms of a non-metal or metalloid to those atoms.", "Electrons between the atoms, as in an electride, count as an atom's unless the density has a maximum there."], "caution": "The crystal's structure or ground state is in some doubt; see the notes after the results.", "values": {"mean_charges_e": {"Sc": 1.42, "C": -2.35}, "mean_basin_volumes_Å3": {"Sc": 14.2, "C": 19.1}, "electrons_outside_the_atoms_per_formula_unit": 0.49}, "structure": {"cell": {"a": 3.333, "c": 16.594}, "sites": [["Sc", "6c", 0, 0, 0.2593], ["C", "3a", 0, 0, 0]], "relaxed_in": "r²SCAN", "starting_structure": "a calculated one from the Open Quantum Materials Database"}, "ground_state": {"method": "r²SCAN", "program": "our DFT code", "energy_above_hull_meV_per_atom": 0, "magnetic_order": "ferromagnetic", "kind_of_order_is_decided_in_this_method": false}, "notes_on_the_results": {"notes": ["The density has maxima away from the nuclei, whose 0.49 electrons per formula unit belong to no atom.", "The basins leave out 11% of the cell, where the density is under 0.001 electrons per bohr³ or belongs to no atom.", "The remaining notes are on the crystal's structure and ground state.", "Learned potentials relaxed some other structures of this formula and put them higher, and DFT didn't calculate them, so one may still be lower.", "The magnetic order is undecided, since the lowest states are too close to rank with confidence. DFT often gives a metal weak moments that the real one lacks, so this one's may not be real."]}, "run_times": {"this_property": ["Our DFT code, r²SCAN single point with Bader charges (3 atoms, 4,000 k-points, spin-polarised): 43 s on 4 vCPUs (AMD EPYC)."]}}